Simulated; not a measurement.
{"formula": "C15H12MoN2O6", "space_group": "P-1", "property": "Bader charges", "method": {"name": "r²SCAN+rVV10, with Bader's analysis of the density", "program": "our DFT code", "known_error": "In our tests on over 100 crystals, our DFT code's and VASP's mean charges of an element differed by 0.01 e in the median, and by about 0.3 e at most, in perchlorates, where our DFT code's match a calculation with all the electrons."}, "notes": ["Sites are numbered by element in the order of the structure's list, and are given only where an element's atoms differ by 0.05 e or more.", "A Bader charge is not an oxidation state: in a salt it's usually smaller, and in an alloy it also counts how the atoms share the space.", "Our own script averages the atoms' charges, and gives any maximum of the density on a bond between two like atoms of a non-metal or metalloid to those atoms."], "caution": "The crystal's structure or ground state is in some doubt; see the notes after the results.", "structure": {"cell": {"a": 9.09, "b": 9.734, "c": 10.238, "alpha": 63.86, "beta": 64.25, "gamma": 89.76}, "sites": [["N", "2i", 0.1767, 0.096, 0.4777], ["N", "2i", 0.2194, 0.2116, 0.3204], ["H", "2i", -0.0151, 0.1966, 0.5578], ["H", "2i", 0.0213, 0.379, 0.7034], ["H", "2i", 0.0604, 0.4725, 0.2482], ["H", "2i", 0.1434, 0.502, 0.7247], ["H", "2i", 0.2158, 0.2739, 0.758], ["H", "2i", 0.2257, 0.8921, 0.1744], ["H", "2i", 0.2292, 0.4306, 0.0635], ["H", "2i", 0.2426, 0.6167, 0.3342], ["H", "2i", 0.3492, 0.0642, 0.8674], ["H", "2i", 0.3523, 0.6154, 0.766], ["H", "2i", 0.3614, 0.7957, 0.0289], ["H", "2i", 0.4123, 0.2977, 0.4881], ["Mo", "2i", 0.3366, 0.9252, 0.4985], ["C", "2i", 0.0203, 0.003, 0.2314], ["C", "2i", 0.0161, 0.2228, -0.003], ["C", "2i", 0.0162, 0.4421, 0.7707], ["C", "2i", 0.0472, 0.1028, 0.5961], ["C", "2i", 0.0555, 0.8764, 0.8305], ["C", "2i", 0.1604, 0.1981, 0.8907], ["C", "2i", 0.1674, 0.9828, 0.1218], ["C", "2i", 0.236, 0.0792, 0.9529], ["C", "2i", 0.3451, 0.4203, 0.9773], ["C", "2i", 0.3556, 0.1987, 0.2131], ["C", "2i", 0.3578, 0.6083, 0.2447], ["C", "2i", 0.4135, 0.5232, 0.8096], ["C", "2i", 0.4251, 0.7084, 0.0764], ["C", "2i", 0.4252, 0.3039, 0.0369], ["C", "2i", 0.4366, 0.4898, 0.3029], ["O", "2i", 0.0624, 0.6633, 0.0545], ["O", "2i", 0.1953, 0.8551, 0.7284], ["O", "2i", 0.2437, 0.7882, 0.4814], ["O", "2i", 0.3626, 0.39, 0.4673], ["O", "2i", 0.4344, 0.0881, 0.2638], ["O", "2i", 0.4715, 0.1237, 0.5117]], "relaxed_in": "r²SCAN+rVV10", "starting_structure": "a measured one from the Crystallography Open Database"}, "values": {"mean_charges_e": {"N": -0.86, "H": 0.12, "Mo": 2.73, "C": 0.27, "O": -1.08}, "charges_of_unlike_sites_e": {"N1": -0.93, "N2": -0.8, "H1": 0.13, "H2": 0.03, "H3": 0.07, "H4": 0.06, "H5": 0.09, "H6": 0.06, "H7": 0.08, "H8": 0.06, "H9": 0.07, "H10": 0.06, "H11": 0.08, "H12": 0.63, "C1": 0.03, "C2": 0.58, "C3": 0.45, "C4": 0.62, "C5": 0.6, "C6": -0.02, "C7": -0.03, "C8": 0.0, "C9": 0.0, "C10": 1.29, "C11": 0.0, "C12": -0.02, "C13": -0.02, "C14": 0.03, "C15": 0.57, "O1": -1.15, "O2": -1.14, "O3": -0.83, "O4": -1.21, "O5": -1.15, "O6": -1.02}, "mean_basin_volumes_Å3": {"N": 12.9, "H": 6.0, "Mo": 9.5, "C": 9.6, "O": 16.1}}, "ground_state": {"method": "r²SCAN+rVV10", "program": "our DFT code", "energy_above_hull_meV_per_atom": 258, "magnetic_order": "none"}, "notes_on_the_results": {"notes": ["The basins leave out 2% of the cell, where the density is under 0.001 electrons per bohr³.", "The remaining notes are on the crystal's structure and ground state.", "In our tests on crystals of molecules, so narrow a gap in r²SCAN+rVV10 was typically 25 to 40% narrower than HSE06's."]}, "run_times": {"this_property": ["Our DFT code, r²SCAN+rVV10 single point with Bader charges (72 atoms, 4×4×4 k-mesh): 65 s on 16 vCPUs (Intel Xeon)."]}}